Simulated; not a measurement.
{"material": "amorphous Hf₅₀Sc₅₀ oxide", "nominal_atomic_percent": {"Hf": 18.18, "O": 63.64, "Sc": 18.18}, "how_its_cells_were_made": "The learned potential PET-MAD-S 1.6 cooled 6 melts of about 99 atoms (starting temperature 3900 to 4400 K) at 86 to 97 K/ps, with its pressure corrected to DFT's, to 45% of their starting temperature, and then to 300 K in a few ps. VASP, in r²SCAN+rVV10 without spin, then relaxed each glass's atoms and volume at 0 K. Springs kept the hot anions from pairing. So fast a quench leaves more disorder than a real glass has, and the composition may really crystallise or unmix.", "cell": "Number 1 of 6. One cell's values scatter about the glass's.", "atoms_in_the_cell": {"Hf": 18, "O": 63, "Sc": 18}, "structure": {"method": "A learned potential's quench, last relaxed in r²SCAN+rVV10 by our DFT code.", "cubic_cell_side_angstrom": 10.663, "positions_angstrom": {"Hf": [[4.07, 0.24, 9.98], [2.29, 4.96, 9.37], [6.64, 1.88, 7.38], [6.86, 9.57, 10.42], [9.24, 3.59, 4.95], [3.9, 6.27, 3.94], [1.43, 6.23, 5.83], [2.01, 0.3, 1.86], [9.54, 0.43, 4.88], [6.46, 1.4, 4.26], [3.98, 4.37, 6.58], [7.5, 6.52, 0.72], [9.78, 9.28, 1.19], [6.89, 9.17, 7.02], [9.61, 4.11, 10.23], [7.29, 8.65, 3.39], [1.98, 4.17, 2.26], [9.96, 5.93, 2.91]], "O": [[10.62, 7.13, 4.51], [8.23, 5.52, 9.52], [8.77, 7.56, 2.27], [2.54, 0.25, 8.61], [3.18, 10.34, 3.42], [0.94, 9.05, 2.26], [3.21, 9.57, 0.83], [5.13, 9.22, 9.46], [5.22, 7.97, 4.11], [10.23, 2.04, 5.95], [5.15, 10.13, 6.54], [2.94, 4.32, 0.46], [6.27, 5.91, 2.22], [8.39, 8.14, 10.47], [3.0, 6.75, 10.2], [2.93, 8.37, 7.73], [6.2, 10.34, 3.32], [8.97, 5.2, 1.26], [7.41, 10.6, 8.52], [10.42, 4.76, 6.11], [0.67, 0.56, 3.8], [8.76, 1.9, 3.64], [0.28, 8.26, 10.5], [4.22, 5.25, 8.48], [8.36, 5.25, 4.12], [5.86, 6.53, 10.15], [1.03, 6.05, 1.88], [7.62, 2.67, 8.84], [8.97, 9.87, 3.22], [2.22, 2.22, 2.79], [0.2, 0.57, 0.93], [3.96, 4.69, 2.64], [10.61, 0.07, 8.74], [10.45, 9.55, 5.85], [5.11, 4.87, 4.95], [2.09, 5.13, 4.25], [2.34, 10.36, 5.93], [8.46, 10.62, 0.4], [6.31, 2.71, 2.74], [7.32, 3.0, 5.48], [7.74, 8.45, 5.31], [3.56, 6.32, 6.07], [0.38, 7.44, 7.35], [1.99, 4.92, 7.27], [3.66, 7.25, 2.1], [10.24, 2.67, 8.89], [2.11, 3.01, 8.8], [10.51, 3.9, 3.28], [5.78, 0.57, 0.43], [5.67, 3.63, 7.36], [8.65, 2.53, 0.61], [2.64, 2.62, 6.21], [6.37, 8.52, 1.46], [4.75, 1.66, 5.2], [8.45, 8.02, 7.79], [5.61, 7.67, 7.19], [0.5, 3.35, 0.78], [4.98, 1.36, 8.47], [7.62, 0.47, 5.88], [0.3, 5.46, 9.5], [5.84, 3.98, 0.1], [2.8, 1.38, 0.36], [2.49, 7.81, 4.68]], "Sc": [[2.6, 1.39, 4.54], [6.5, 4.53, 3.64], [1.25, 9.55, 7.6], [10.05, 2.18, 2.04], [1.95, 7.69, 0.96], [0.79, 3.23, 7.17], [4.52, 9.09, 2.47], [9.47, 7.76, 6.08], [1.2, 9.21, 4.29], [4.51, 5.56, 0.89], [6.29, 4.71, 9.0], [4.01, 8.5, 6.04], [8.99, 1.03, 9.37], [6.64, 2.36, 0.8], [9.81, 7.2, 9.11], [3.71, 0.86, 7.0], [4.38, 7.41, 8.8], [1.21, 1.54, 9.74]]}}, "density": {"method": "The volume that VASP's r²SCAN+rVV10 gave after the learned potential's quench.", "known_error": "It was 4% from the measured density (root mean square) in 45 oxide glasses and dense films.", "g_per_cm3": 6.89}, "thermal_conductivity": {"method": "Calculated by the harmonic theory of Allen and Feldman, in r²SCAN+rVV10 without spin, by our plane-wave PAW DFT code. That relaxed the cell's atoms again at its volume, to 0.003 eV/Å, and found its force constants by perturbation theory, at 500 eV and Γ. They were interpolated to 4×4×4 wavevectors, with the long-ranged forces of the Born charges. A mode's diffusivity sums its couplings to the others by the heat flux, and we gave that sum's delta function a Gaussian's standard deviation of 1.2 meV, which is four spacings of the lower half of the modes. The modes have Bose–Einstein statistics, and the structure is frozen at every temperature. Anharmonicity, the long free paths of sound waves, any electrons' heat and a film's interfaces are left out.", "known_error": "It usually reads low, and it failed its check on films. For about 55 bulk oxide glasses at room temperature, it gave a median 0.8 of the measured value, and 0.65 to 1.1 for eight in ten. About a quarter of those were measured as diffusivities, which we multiplied by our own heat capacities. For 19 oxide and nitride films the median was 0.8 too, but that range was 0.5 to 1.6, and it predicted the changes between one laboratory's films no better than assuming none. In–Zn and In–Ga–Zn oxides read 0.45 to 0.75, and no oxide of Hf or Zr could be checked. Other temperatures are nearly unchecked, and the cold values can be much lower still, as Si₃N₄'s was at 100 K.", "at_300_k_w_per_m_k": 0.894, "along_x_y_and_z_at_300_k_w_per_m_k": [0.922, 0.842, 0.918], "by_temperature_w_per_m_k": {"100 K": 0.409, "150 K": 0.591, "200 K": 0.728, "250 K": 0.826, "300 K": 0.894, "400 K": 0.978, "500 K": 1.02, "600 K": 1.05}}, "dielectric_response": {"method": "Perturbation theory in r²SCAN+rVV10 by our DFT code, on a shifted 2×2×2 mesh, with the ions' part from the harmonic modes at Γ. One soft mode can dominate that part in a cell.", "known_error": "These weren't themselves checked against measurements. In 356 oxide cells both constants were a median 2% above those of a method in VASP, whose static constant erred by about 25% against measured oxides. That one was 1.6 to 1.8 times too high for five of nine films with much La or Zr, and only 0.4 to 0.6 of the four highest measured constants, those of Nb₂O₅, SrTa₂O₆, LaLuO₃ and a bismuth borate.", "electronic_dielectric_constant": 4.35, "static_dielectric_constant": 20.4, "mean_born_charges_e": {"Hf": 4.96, "O": -2.5, "Sc": 3.78}}, "run_times": ["r²SCAN+rVV10 relaxation, perturbation theory with a field and Allen–Feldman sums in our DFT code (99 atoms): 680 s on 16 vCPUs (AMD EPYC)."]}